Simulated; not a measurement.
{"formula": "Ba4BiSbO", "space_group": "I4mm", "property": "spin–orbit splittings at the band edges", "method": {"name": "r²SCAN with spin–orbit coupling", "program": "dft", "known_error": "In our tests on 11 semiconductors with no atom heavier than tellurium, r²SCAN's split-off energies were typically 5% under the measured ones (in Carrier and Wei, arXiv:cond-mat/0403409), while its gaps are usually too narrow, and its spin splittings have had only one test against measurement (Sakano et al., arXiv:1205.3005)."}, "notes": ["The bands, and so the gap, were made self-consistent with spin–orbit coupling, with no atom moved.", "Coordinates of k are in the reciprocal axes of the conventional cell.", "The remaining notes are on the crystal's structure and ground state.", "The ground state's two gaps alone don't show whether spin–orbit coupling has inverted the bands.", "Without spin–orbit coupling, the gap in r²SCAN+rVV10 of a compound of Pb, Bi or Po can be far wider than the real one, as it is in PbTe and Bi₂Te₃.", "With spin–orbit coupling a gap in r²SCAN+rVV10 is usually too narrow, unless the bands are inverted, so it needn't be nearer the real one than the gap without."], "caution": "Some of these results are doubtful; see the notes after them.", "structure": {"cell": {"a": 5.237, "c": 18.701}, "sites": [["Ba", "2a", 0, 0, 0], ["Ba", "2a", 0, 0, 0.3462], ["Ba", "4b", 0, 0.5, 0.1625], ["Bi", "2a", 0, 0, 0.8028], ["Sb", "2a", 0, 0, 0.5291], ["O", "2a", 0, 0, 0.1426]], "relaxed_in": "r²SCAN+rVV10", "starting_structure": "a calculated one, made by putting other elements into a structure from the Materials Project or the Crystallography Open Database and relaxing it with the learned potential PET-OMat"}, "values": {"r²SCAN_gap_without_the_coupling_eV": 0.92, "r²SCAN_gap_with_the_coupling_eV": 0.55, "valence_top_at": "zone-boundary point k = (0, 0, 1)", "conduction_bottom_at": "zone-boundary point k = (0, 0, 1)", "valence_spin_splitting_meV": 0, "valence_spin_splitting_coefficient_α_eV_Å": "under 0.05", "conduction_spin_splitting_meV": 0, "conduction_spin_splitting_coefficient_α_eV_Å": "under 0.05"}, "ground_state": {"method": "r²SCAN+rVV10", "program": "dft", "energy_above_hull_meV_per_atom": 0, "magnetic_order": "none"}, "notes_on_the_results": {"notes": ["In so narrow a gap the coupling may have inverted the bands, which this calculation doesn't check.", "Without the coupling, neither edge is a threefold level that lies clear of the other bands, so no split-off energy is given.", "Spins at the valence edge: the band's two branches lie within 1 meV of each other. Near the zone-boundary point k = (0, 0, 1) they have no splitting that is linear in k, or one with a coefficient under 0.05 eV Å.", "Spins at the conduction edge: the band's two branches lie within 1 meV of each other. Near the zone-boundary point k = (0, 0, 1) they have no splitting that is linear in k, or one with a coefficient under 0.05 eV Å. The fit gives about 0.036, which is too small to be resolved here."]}, "run_times": {"this_property": ["r²SCAN single point, 2 runs (7 atoms): 7 s (36 k-points) and 25 s (147 k-points) on 4 vCPUs.", "r²SCAN single point with band energies, 2 runs (7 atoms, 36 k-points): 15 s (bands at 10 k-points) and 20 s (bands at 50 k-points) on 4 vCPUs.", "r²SCAN+SOC single point with band energies (7 atoms, 36 k-points, with a search for the band edges over many further k-points): 31 s on 16 vCPUs (AMD EPYC).", "Together these used 13 vCPU-minutes."]}}